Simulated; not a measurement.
{"title": "On InF₃(01-12), BCl₃ hands one Cl to one In atom that has 1 already, and leaves with one of the surface's halogen atoms", "sort": "barrier of a ligand exchange", "process": "A model of a step in thermal atomic layer etching. Materials and reagents are varied systematically, so this pair needn't be a known or workable etch.", "equation": "F* + BCl₃ → Cl* + BFCl₂", "notation": "A star marks what is bound to the surface. Each gas is the one written molecule, though some would condense or form dimers, as those of Al and Ga do strongly.", "surface": "InF₃(01-12). The reacting atom is one of the top In atoms, chosen for its low coordination. Before any exchange it has 6 F as neighbours, of which no F is terminal. Only paths that hand the ligand to that atom were searched. It already carries 1 Cl in place of as many of the surface's F, in the lowest form that a search with the potential and DFT's relaxations found.", "series": [{"series": "On fluorides and fluorinated surfaces, BCl₃ hands one Cl to a metal atom that has 1 already, and leaves with one of the surface's halogen atoms", "what_changes": "the surface", "here": "InF₃(01-12)"}, {"series": "On InF₃(01-12), a reagent hands one Cl to one In atom that has 1 already, and leaves with one of the surface's halogen atoms", "what_changes": "the reagent", "here": "BCl₃"}, {"series": "On InF₃(01-12), BCl₃ hands one Cl after another to one In atom", "what_changes": "the number that the atom has already", "here": 1}], "method": {"slab": "The slab was cut from the crystal, at r²SCAN+rVV10's lattice, as a stoichiometric and nonpolar one whose ending the learned potential PET-MAD chose. Both its sides were relaxed in r²SCAN+rVV10 before its lowest atoms were held. As it relaxed, the face rebuilt itself, so that its top octahedra share edges in pairs, and none has a terminal F. For this record DFT relaxed all but the 24 held atoms of the slab's 96 (In₂₄ClF₇₁), in a periodic cell of 11.46 by 11.74 Å at 61° (1.17 nm²) that is 27.5 Å high.", "dft": "Plane-wave PAW DFT, with a cutoff of 570 eV (around which the plane waves fade out), the Γ point alone, Gaussian smearing of 0.02 eV and a dipole correction. Each gas is one molecule in a box, at the same cutoff. Structures were converged on r²SCAN+rVV10's own forces, to 0.03 eV/Å unless a doubt says otherwise, by our optimiser, in which a learned potential only chooses the next point. Each energy is then a single point with a search for lower electronic states, magnetic ones included. The values in HSE06-D3(BJ), rev-vdW-DF2, RPBE and ωB97M-V are such single points on r²SCAN+rVV10's structures, and not those methods' own minima or saddles. RPBE has no dispersion term, so can put a state that dispersion binds, as it does a large adsorbed molecule, far too high.", "search": "Paths were searched with the potential PET-MAD (PET-MAD-S 1.6, learned from r²SCAN without spin), with D3(BJ) added. From 48 choices of reacting atoms it relaxed 209 poses with the bonds half made, tried to climb from 33 of them to saddles, and drove the bonds from 20 other starts, and found 18 paths, repeats included. The choices were of these sorts: B goes to a bridging F of the same In atom; B goes to a bridging F that isn't bonded to that In atom. 3 of the lowest paths were then tried in DFT. The record gives one that runs downhill from the gas if there is one, and otherwise the lowest, preferring those without side reactions. Each saddle has a negative curvature in DFT, and was followed down on both sides. A lower path, or another reaction altogether, may exist. Any barrier between the gas and the path's start wasn't searched for in DFT. Where a path's products lie above its saddle, it was ranked mostly by their energy in the potential. The potential also searched for deeper bound states, from about 30 starts in which the ligand had already passed. In r²SCAN+rVV10, none had a rise to the products over 0.1 eV above the path's largest.", "zero_point_terms": "They are harmonic, from the vibrations of 17 atoms at and around the reacting bonds, with all the others held.", "warnings": "The optimiser's points go through the program's interface for dynamics, which can warn of a trajectory's energy whenever the search jumps to an unrelated structure. A real change of electronic state at a given structure shows against its single point, and is then listed as a doubt."}, "known_errors": ["This sort missed our check against the temperatures at which chlorosilanes begin to exchange Cl for F on fluoride powders, which tests only an order. Over 14 cases, the path's highest point over the free reagent in r²SCAN+rVV10 put 16 of 22 like pairs (73%) in the measured order, where the mark was 75% and chance gives 50%. No other reagent or sort of surface was tested. Si(CH₃)₄, which doesn't react, lay above SiCl₄ on 5 of the 5 fluorides that have both values, where the mark was 5 of 6. No single step's measured barrier was found.", "A search with twice the effort and another seed led DFT to a highest saddle or a product over 0.1 eV lower in 8 of 28 repeated cases (by up to 1.19 eV), and to another sort of outcome in 3. On bare oxides alone, it found a lower one in 4 of 7. A finer k-mesh changed 14 cases' energies by 0.003 eV on average (0.4% of their mean size), and by at most 0.01.", "Molecules and crystals passed our check of the changes between like cases, against measured or tabulated enthalpies, which include the vibrations that these energies lack. r²SCAN+rVV10's mean errors, with their shares of the enthalpies' mean size, were 0.17 eV (5%) for 19 sublimations of halides, 0.10 eV (9%) for 13 gaseous dimers and adducts, 0.31 eV (33%) for 9 gas reactions that each exchange two to four F for Cl (half of it from InF₃ alone) and 0.33 eV (35%) for 4 reactions that form gaseous acetylacetonates. In the first two groups its values mostly lie above the enthalpies. On r²SCAN+rVV10's structures the four shares were 4, 8, 50 and 52% in HSE06-D3(BJ); 11, 10, 39 and 46% in rev-vdW-DF2; 43, 42, 41 and 53% in RPBE; 4, 5, 35 and 24% in ωB97M-V.", "Energies are electronic ones, extrapolated to no smearing, with no zero-point, thermal or entropy terms and no spin–orbit coupling. They hold for this slab and coverage, and the slab's size wasn't varied for this case."], "reacting_bonds": {"site_and_mechanism": "B goes to a bridging F of the same In atom", "bonds_to_form": ["Cl100–In22", "B97–F41"], "bonds_to_break": ["B97–Cl100"], "bonds_free_to_break_or_stay": ["F41–In21", "F41–In22"]}, "outcome": "Two saddles were found on the path. The step's largest rise is from the path's end to the products apart.", "values": [{"quantity": "barrier", "definition": "The energy of saddle 2 less that of intermediate 2. It's the path's largest rise from a minimum to a later saddle.", "eV": {"r²SCAN+rVV10": 0.93, "HSE06-D3(BJ)": 1.11, "rev-vdW-DF2": 0.96, "RPBE": 1.26, "ωB97M-V": 0.97}, "agreement": "The slab's 4 methods with dispersion span 0.18 eV, or 19% of r²SCAN+rVV10's value.", "zero_point_term_to_add_eV": {"r²SCAN+rVV10": 0.0}}, {"quantity": "saddle's energy from the gas", "definition": "The energy of saddle 1 less that of the reactants apart. It's negative where the saddle lies below the gas's level.", "eV": {"r²SCAN+rVV10": -0.13, "HSE06-D3(BJ)": -0.03, "rev-vdW-DF2": 0.05, "RPBE": 1.05, "ωB97M-V": -0.14}, "agreement": "The slab's 4 methods with dispersion disagree on the sign, and span 0.19 eV, or 146% of r²SCAN+rVV10's value. RPBE, without dispersion, has the opposite sign to r²SCAN+rVV10.", "zero_point_term_to_add_eV": {"r²SCAN+rVV10": 0.0}}, {"quantity": "reverse barrier", "definition": "The energy of saddle 1 less that of the path's end. It's the largest such rise on the way back from the path's end.", "eV": {"r²SCAN+rVV10": 1.94, "HSE06-D3(BJ)": 2.05, "rev-vdW-DF2": 1.9, "RPBE": 1.93, "ωB97M-V": 1.93}, "agreement": "The slab's 4 methods with dispersion span 0.15 eV, or 8% of r²SCAN+rVV10's value.", "zero_point_term_to_add_eV": {"r²SCAN+rVV10": -0.05}}, {"quantity": "largest rise", "definition": "Each method's own largest rise from one state to a later one, between the reactants and the products, among the states that it calculated. In r²SCAN+rVV10 it's from the path's end to the products apart.", "eV": {"r²SCAN+rVV10": 1.48, "HSE06-D3(BJ)": 1.46, "rev-vdW-DF2": 1.25, "RPBE": 1.26, "ωB97M-V": 1.45}, "agreement": "The slab's 4 methods with dispersion span 0.23 eV, or 16% of r²SCAN+rVV10's value.", "zero_point_term_to_add_eV": {"r²SCAN+rVV10": -0.04}}, {"quantity": "adsorption energy", "definition": "The energy of intermediate 2 less that of the reactants apart. It's negative where the gas binds. That state is a chemically bound adduct, with B97–F41 formed. Only places near the reacting sites were searched.", "eV": {"r²SCAN+rVV10": -1.29, "HSE06-D3(BJ)": -1.32, "rev-vdW-DF2": -1.1, "RPBE": -0.35, "ωB97M-V": -1.28}, "agreement": "The slab's 4 methods with dispersion agree on the sign, and span 0.22 eV, or 17% of r²SCAN+rVV10's value. RPBE, without dispersion, has the same sign as r²SCAN+rVV10.", "zero_point_term_to_add_eV": {"r²SCAN+rVV10": 0.03}}, {"quantity": "reaction energy", "definition": "The energy of the products apart less that of the reactants apart. It's negative where the step releases energy. The surface after was relaxed from this path's end, and may not be in its lowest form.", "eV": {"r²SCAN+rVV10": -0.59, "HSE06-D3(BJ)": -0.63, "rev-vdW-DF2": -0.59, "RPBE": -0.36, "ωB97M-V": -0.61}, "agreement": "The slab's 4 methods with dispersion agree on the sign, and span 0.04 eV, or 7% of r²SCAN+rVV10's value. RPBE, without dispersion, has the same sign as r²SCAN+rVV10.", "zero_point_term_to_add_eV": {"r²SCAN+rVV10": 0.02}}, {"quantity": "reaction energy before anything leaves", "definition": "The energy of the path's end less that of the reactants apart.", "eV": {"r²SCAN+rVV10": -2.07, "HSE06-D3(BJ)": -2.09, "rev-vdW-DF2": -1.85, "RPBE": -0.88, "ωB97M-V": -2.06}, "agreement": "The slab's 4 methods with dispersion agree on the sign, and span 0.24 eV, or 12% of r²SCAN+rVV10's value. RPBE, without dispersion, has the same sign as r²SCAN+rVV10.", "zero_point_term_to_add_eV": {"r²SCAN+rVV10": 0.06}}, {"quantity": "desorption energy of what leaves", "definition": "The energy of the products apart less that of the path's end. It includes the surface's relaxation afterwards, and no barrier to it was searched for.", "eV": {"r²SCAN+rVV10": 1.48, "HSE06-D3(BJ)": 1.46, "rev-vdW-DF2": 1.25, "RPBE": 0.51, "ωB97M-V": 1.45}, "agreement": "The slab's 4 methods with dispersion agree on the sign, and span 0.23 eV, or 16% of r²SCAN+rVV10's value. RPBE, without dispersion, has the same sign as r²SCAN+rVV10.", "zero_point_term_to_add_eV": {"r²SCAN+rVV10": -0.04}}], "rate_constants": {"about": "log₁₀ of rates in s⁻¹ over one saddle at one site, by harmonic transition-state theory. Each takes its method's energies, and r²SCAN+rVV10's quantum vibrations of the atoms that the zero-point terms cover, with those under 50 cm⁻¹ raised to that. The spread is that of the methods with dispersion. It isn't the whole error, since tunnelling, other paths, anharmonic motion and the other atoms' entropy are left out. None is given where a barrier is too low for the theory, or from a molecule that the method binds by under 3kT. They haven't been checked against measurements, and aren't rates of growth or etching.", "tables": [{"of": "From the gas over saddle 1. It's for a free site and an ideal gas at 1 Torr, and holds while adsorbed molecules mostly desorb again. None is given where they would mostly fill the site.", "rates": [{"celsius": 250, "log10_per_second": {"r²SCAN+rVV10": null, "HSE06-D3(BJ)": null, "rev-vdW-DF2": 0.2, "RPBE": -9.4, "ωB97M-V": null}}, {"celsius": 350, "log10_per_second": {"r²SCAN+rVV10": 1.8, "HSE06-D3(BJ)": 1.1, "rev-vdW-DF2": 0.4, "RPBE": -7.7, "ωB97M-V": 1.9}, "spread_in_decades": 1.5}]}, {"of": "From intermediate 2 over saddle 2. The molecule can desorb instead, so this doesn't rank gases by how readily they react. Another stretch of the step rises by more than this barrier, so the whole step can be slower.", "rates": [{"celsius": 150, "log10_per_second": {"r²SCAN+rVV10": 1.6, "HSE06-D3(BJ)": -0.5, "rev-vdW-DF2": 1.2, "RPBE": -2.3, "ωB97M-V": 1.1}, "spread_in_decades": 2.1}, {"celsius": 250, "log10_per_second": {"r²SCAN+rVV10": 3.7, "HSE06-D3(BJ)": 2.0, "rev-vdW-DF2": 3.4, "RPBE": 0.6, "ωB97M-V": 3.3}, "spread_in_decades": 1.7}, {"celsius": 350, "log10_per_second": {"r²SCAN+rVV10": 5.2, "HSE06-D3(BJ)": 3.7, "rev-vdW-DF2": 4.9, "RPBE": 2.5, "ωB97M-V": 4.8}, "spread_in_decades": 1.5}]}, {"of": "Backwards from the path's end over saddle 1. The molecule can desorb instead, so this doesn't rank gases by how readily they react.", "rates": [{"celsius": 150, "log10_per_second": {"r²SCAN+rVV10": -10.0, "HSE06-D3(BJ)": -11.3, "rev-vdW-DF2": -9.4, "RPBE": -9.8, "ωB97M-V": -9.8}, "spread_in_decades": 1.9}, {"celsius": 250, "log10_per_second": {"r²SCAN+rVV10": -5.6, "HSE06-D3(BJ)": -6.7, "rev-vdW-DF2": -5.2, "RPBE": -5.4, "ωB97M-V": -5.5}, "spread_in_decades": 1.5}, {"celsius": 350, "log10_per_second": {"r²SCAN+rVV10": -2.6, "HSE06-D3(BJ)": -3.5, "rev-vdW-DF2": -2.3, "RPBE": -2.5, "ωB97M-V": -2.5}, "spread_in_decades": 1.2}]}]}, "notes": ["Where two minima follow each other on the path, the saddle between them wasn't located. They can differ in conformation or in bonding."], "states": {"about": "All of these are r²SCAN+rVV10's, unless a key names another method. An atom's number is its place in the cell, and a bonded neighbour is any atom within about 1.3 times the sum of the covalent radii, which at a saddle can be a mere contact. Energies count from the surface before the step, with any arriving gas far away. An imaginary wavenumber is from DFT's curvature along a direction that the optimiser's model gave, so its size is a lower limit. Stiff vibrations are the harmonic ones above 1300 cm⁻¹, of the atoms around the reacting bonds alone. A slab's gap and edges are those of the whole thin slab at its k-points, surface states and underside included, so they aren't the material's own. Where a molecule has no bound empty level, its LUMO is a state of its box. The dipole is the whole cell's, and is positive where its positive end is on top.", "in_order": [{"state": "the surface before the step", "is": "a minimum", "lengths_Å": {"F41–In21": 2.08, "F41–In22": 2.07}, "bonded_neighbours_Å": {"In21": "F41 2.08, F35 2.08, F71 2.09, F76 2.09, F44 2.09, F89 2.13", "In22": "F41 2.07, F42 2.08, F86 2.08, F88 2.10, F74 2.10, Cl96 2.55", "F41": "In22 2.07, In21 2.08"}, "bader_charges_e": {"In21": 2.23, "In22": 2.16, "F41": -0.74}, "gap_eV": {"r²SCAN+rVV10": 3.77, "HSE06-D3(BJ)": 4.82}, "band_edges_from_the_vacuum_eV": {"r²SCAN+rVV10": {"highest_filled": -8.61, "lowest_empty": -4.83}, "HSE06-D3(BJ)": {"highest_filled": -9.32, "lowest_empty": -4.5}}, "dipole_e_Å": 0.0}, {"state": "the arriving gas", "is": "a molecule of BCl₃", "lengths_Å": {"B97–Cl100": 1.74}, "bonded_neighbours_Å": {"B97": "Cl98 1.74, Cl99 1.74, Cl100 1.74", "Cl100": "B97 1.74"}, "bader_charges_e": {"B97": 2.12, "Cl100": -0.71}, "homo_lumo_gap_eV": {"r²SCAN+rVV10": 5.6, "HSE06-D3(BJ)": 6.52}}, {"state": "the path's start", "is": "a minimum", "energy_eV": -0.39, "lengths_Å": {"Cl100–In22": 4.02, "B97–F41": 2.78, "B97–Cl100": 1.74, "F41–In21": 2.09, "F41–In22": 2.09}, "bonded_neighbours_Å": {"In21": "F76 2.08, F35 2.09, F44 2.09, F71 2.09, F41 2.09, F89 2.14", "In22": "F42 2.08, F86 2.08, F41 2.09, F88 2.09, F74 2.09, Cl96 2.55", "F41": "In22 2.09, In21 2.09", "B97": "Cl100 1.74, Cl99 1.74, Cl98 1.74", "Cl100": "B97 1.74"}, "bader_charges_e": {"In21": 2.23, "In22": 2.16, "F41": -0.75, "B97": 2.13, "Cl100": -0.7, "sum over the atoms from the gas": 0.03}, "gap_eV": {"r²SCAN+rVV10": 3.28, "HSE06-D3(BJ)": 4.28}, "dipole_e_Å": 0.05}, {"state": "saddle 1", "is": "a saddle", "energy_eV": -0.13, "lengths_Å": {"Cl100–In22": 3.72, "B97–F41": 1.78, "B97–Cl100": 1.77, "F41–In21": 2.24, "F41–In22": 2.2}, "angles_deg": {"B97–Cl100–In22": 66, "F41–In22–Cl100": 48, "Cl100–B97–F41": 104, "In21–F41–B97": 112, "In22–F41–B97": 117}, "imaginary_wavenumber_per_cm": 132, "bonded_neighbours_Å": {"In21": "F76 2.07, F44 2.08, F71 2.10, F35 2.11, F89 2.14, F41 2.24, Cl98 2.94", "In22": "F86 2.07, F74 2.08, F42 2.08, F88 2.08, F41 2.20, Cl96 2.53", "F41": "B97 1.78, In22 2.20, In21 2.24", "B97": "Cl100 1.77, Cl99 1.79, Cl98 1.81, F41 1.78", "Cl100": "B97 1.77"}, "bader_charges_e": {"In21": 2.21, "In22": 2.15, "F41": -0.78, "B97": 2.14, "Cl100": -0.71}, "gap_eV": {"r²SCAN+rVV10": 2.86, "HSE06-D3(BJ)": 3.84}, "dipole_e_Å": -0.16, "other_bonds_since_the_reactants": "In21–Cl98 formed"}, {"state": "intermediate 1", "is": "a minimum", "energy_eV": -0.14, "lengths_Å": {"Cl100–In22": 3.71, "B97–F41": 1.61, "B97–Cl100": 1.79, "F41–In21": 2.3, "F41–In22": 2.25}, "other_bonds_since_the_reactants": "In21–Cl98 formed"}, {"state": "intermediate 2", "is": "a minimum", "energy_eV": -1.29, "lengths_Å": {"Cl100–In22": 5.02, "B97–F41": 1.43, "B97–Cl100": 1.78, "F41–In21": 2.19, "F41–In22": 4.89}, "bonded_neighbours_Å": {"In21": "F71 2.05, F44 2.05, F35 2.05, F76 2.07, F89 2.08, F41 2.19", "In22": "F74 2.08, F42 2.08, F88 2.09, F86 2.09, F89 2.11, Cl96 2.55", "F41": "B97 1.43, In21 2.19", "B97": "F41 1.43, Cl100 1.78, Cl99 1.79, Cl98 2.05", "Cl100": "B97 1.78"}, "bader_charges_e": {"In21": 2.25, "In22": 2.16, "F41": -0.85, "B97": 2.18, "Cl100": -0.72}, "gap_eV": {"r²SCAN+rVV10": 2.56, "HSE06-D3(BJ)": 3.54}, "dipole_e_Å": -0.43, "other_bonds_since_the_reactants": "In17–Cl98 and In22–F89 formed, and In17–F89 parted"}, {"state": "saddle 2", "is": "a saddle", "energy_eV": -0.36, "lengths_Å": {"Cl100–In22": 2.48, "B97–F41": 1.35, "B97–Cl100": 2.52, "F41–In21": 2.4, "F41–In22": 4.89}, "angles_deg": {"B97–Cl100–In22": 132, "F41–In22–Cl100": 26, "Cl100–B97–F41": 90, "In21–F41–B97": 127, "In22–F41–B97": 69}, "imaginary_wavenumber_per_cm": 108, "bonded_neighbours_Å": {"In21": "F35 2.04, F44 2.04, F71 2.06, F76 2.08, F89 2.09, F41 2.40", "In22": "F86 2.07, F74 2.09, F42 2.11, F88 2.11, Cl100 2.48, Cl96 2.62", "F41": "B97 1.35, In21 2.40", "B97": "F41 1.35, Cl99 1.73, Cl98 1.79", "Cl100": "In22 2.48"}, "bader_charges_e": {"In21": 2.21, "In22": 2.08, "F41": -0.86, "B97": 2.23, "Cl100": -0.58}, "gap_eV": {"r²SCAN+rVV10": 3.56, "HSE06-D3(BJ)": 4.57}, "dipole_e_Å": 0.06, "other_bonds_since_the_reactants": "In17–Cl98 formed"}, {"state": "the path's end", "is": "a minimum", "energy_eV": -2.07, "lengths_Å": {"Cl100–In22": 2.5, "B97–F41": 1.33, "B97–Cl100": 3.74, "F41–In21": 4.42, "F41–In22": 6.42}, "bonded_neighbours_Å": {"In21": "F71 2.05, F76 2.05, F35 2.06, F44 2.06, F89 2.23, Cl100 2.48", "In22": "F86 2.08, F42 2.08, F74 2.09, F88 2.11, Cl100 2.50, Cl96 2.55", "F41": "B97 1.33", "B97": "F41 1.33, F89 1.42, Cl99 1.78, Cl98 2.10", "Cl100": "In21 2.48, In22 2.50"}, "bader_charges_e": {"In21": 2.16, "In22": 2.08, "F41": -0.85, "B97": 2.32, "Cl100": -0.56}, "gap_eV": {"r²SCAN+rVV10": 2.97, "HSE06-D3(BJ)": 3.97}, "dipole_e_Å": -0.39, "other_bonds_since_the_reactants": "In17–Cl98, In21–Cl100 and F89–B97 formed, and In17–F89 parted"}, {"state": "the surface after the step", "is": "a minimum", "lengths_Å": {"Cl100–In22": 2.46}, "bonded_neighbours_Å": {"In21": "F76 2.07, F35 2.08, F71 2.09, F44 2.11, F89 2.16, Cl100 2.50", "In22": "F86 2.07, F42 2.08, F74 2.10, F88 2.12, Cl100 2.46, Cl96 2.57", "Cl100": "In22 2.46, In21 2.50"}, "bader_charges_e": {"In21": 2.15, "In22": 2.08, "Cl100": -0.55}, "gap_eV": {"r²SCAN+rVV10": 3.77, "HSE06-D3(BJ)": 4.82}, "band_edges_from_the_vacuum_eV": {"r²SCAN+rVV10": {"highest_filled": -8.6, "lowest_empty": -4.82}, "HSE06-D3(BJ)": {"highest_filled": -9.31, "lowest_empty": -4.49}}, "dipole_e_Å": -0.01, "other_bonds_since_the_reactants": "In21–Cl100 formed"}, {"state": "the leaving gas", "is": "a molecule of BCl₂F", "lengths_Å": {"B97–F41": 1.31}, "stiff_vibrations_per_cm": [1323], "bonded_neighbours_Å": {"F41": "B97 1.31", "B97": "F41 1.31, Cl99 1.74, Cl98 1.74"}, "bader_charges_e": {"F41": -0.84, "B97": 2.27}, "homo_lumo_gap_eV": {"r²SCAN+rVV10": 6.59, "HSE06-D3(BJ)": 7.53}}]}, "structures": {"about": "Positions in Å of the reacting groups and the atoms that hold them, with the vacuum along +z. The minima and saddles are r²SCAN+rVV10's. The slab is periodic in its plane, so two bonded atoms may be printed a cell apart.", "the path's start": "In17 12.99 4.96 14.86; In21 10.58 2.60 14.94; In22 13.42 -0.07 14.99; F35 9.97 1.87 13.09; F41 11.82 1.08 15.67; F42 12.84 0.61 13.11; F44 8.98 1.42 15.59; F71 12.04 3.48 13.74; F74 14.67 1.52 15.55; F76 9.06 4.02 14.94; F86 14.86 -1.05 13.86; F88 11.89 -1.49 14.89; F89 11.88 3.73 16.20; Cl96 14.83 -1.23 16.79; B97 11.64 0.96 18.45; Cl98 10.22 1.98 18.45; Cl99 11.46 -0.77 18.36; Cl100 13.22 1.67 18.61", "saddle 1": "In17 13.03 4.95 14.83; In21 10.55 2.65 15.05; In22 13.47 -0.13 15.00; F35 10.01 1.93 13.14; F41 11.86 1.07 15.91; F42 12.83 0.61 13.17; F44 8.92 1.41 15.45; F71 12.02 3.44 13.78; F74 14.64 1.53 15.46; F76 9.03 4.07 15.03; F86 14.87 -1.10 13.81; F88 11.87 -1.43 14.81; F89 11.98 3.75 16.20; Cl96 14.93 -1.22 16.75; B97 11.71 0.99 17.68; Cl98 10.27 2.05 17.92; Cl99 11.45 -0.77 17.93; Cl100 13.26 1.63 18.27", "saddle 2": "In17 12.91 4.93 14.82; In21 10.32 2.69 14.84; In22 13.41 -0.11 15.11; F35 10.04 1.86 13.00; F41 10.76 3.51 17.05; F42 12.87 0.56 13.19; F44 9.18 1.13 15.50; F71 10.81 4.63 14.32; F74 14.78 1.40 15.62; F76 8.51 3.60 15.31; F86 14.74 -1.23 13.98; F88 11.75 -1.37 14.81; F89 12.40 2.84 14.73; Cl96 14.86 -1.41 16.87; B97 11.82 3.19 17.84; Cl98 13.36 3.97 17.39; Cl99 11.55 2.73 19.48; Cl100 11.89 0.90 16.80", "the path's end": "In17 13.20 5.09 14.96; In21 10.32 2.59 14.92; In22 13.53 -0.02 14.96; F35 10.04 1.80 13.04; F41 10.87 5.57 18.13; F42 12.90 0.68 13.11; F44 8.62 1.59 15.54; F71 12.07 3.46 14.29; F74 14.66 1.64 15.53; F76 8.99 4.09 14.49; F86 14.95 -1.05 13.87; F88 12.07 -1.51 14.63; F89 10.40 3.80 16.79; Cl96 14.87 -1.21 16.77; B97 11.13 4.29 17.92; Cl98 13.12 4.22 17.27; Cl99 11.06 3.17 19.30; Cl100 11.64 0.97 16.27"}, "run_times": ["search for low forms with the learned potential PET-MAD and D3(BJ), 2 runs (96 atoms): 831 to 873 s each on 16 vCPUs (AMD EPYC, Intel Xeon).", "r²SCAN+rVV10 relaxation, with the learned potential PET-MAD choosing the steps, 12 runs (96 to 100 atoms): 25 to 139 s each on 16 vCPUs (AMD EPYC, Intel Xeon).", "r²SCAN+rVV10 single point, with a search for lower electronic states, 18 runs (96 to 100 atoms): 36 to 255 s each on 16 vCPUs (AMD EPYC, AMD EPYC 9755, Intel Xeon).", "search for a molecule's low forms with the learned potential OrbMol-v2, 2 runs (4 atoms): 10 to 11 s each on 8 vCPUs (AMD EPYC).", "search for the step's paths with the learned potential PET-MAD and D3(BJ) (100 atoms): 4,013 s on 16 vCPUs (AMD EPYC).", "r²SCAN+rVV10 relaxation of a molecule in the DFT code, with the learned potential PET-MAD choosing the steps, 3 runs (4 atoms): 17 to 51 s each on 8 vCPUs (AMD EPYC, Intel Xeon).", "r²SCAN+rVV10 single point of a molecule in the DFT code, with a search for lower electronic states, 5 runs (4 atoms): 17 to 38 s each on 8 vCPUs (AMD EPYC, AMD EPYC 9755).", "r²SCAN+rVV10 search for saddles and their ends in the DFT code, with the learned potential PET-MAD choosing the steps (100 atoms): 1,335 s on 16 vCPUs (Intel Xeon).", "rev-vdW-DF2 single point of a molecule in the DFT code, with a search for lower electronic states, 4 runs (4 atoms): 12 to 36 s each on 8 vCPUs (AMD EPYC, AMD EPYC 9755).", "RPBE single point of a molecule in the DFT code, with a search for lower electronic states, 4 runs (4 atoms): 7 to 18 s each on 8 vCPUs (AMD EPYC, AMD EPYC 9755).", "HSE06-D3(BJ) single point of a molecule in the DFT code, with a search for lower electronic states, 4 runs (4 atoms): 13 to 36 s each on 8 vCPUs (AMD EPYC, AMD EPYC 9755).", "ωB97M-V single point of a molecule in the DFT code, with a search for lower electronic states, 4 runs (4 atoms): 33 to 93 s each on 8 vCPUs (AMD EPYC, AMD EPYC 9755).", "rev-vdW-DF2 single point, with a search for lower electronic states, 4 runs (96 atoms): 29 to 62 s each on 16 vCPUs (AMD EPYC, Intel Xeon).", "RPBE single point, with a search for lower electronic states, 4 runs (96 atoms): 19 to 130 s each on 16 vCPUs (AMD EPYC, Intel Xeon).", "HSE06-D3(BJ) single point, with a search for lower electronic states (96 atoms): 19 s on one H100.", "ωB97M-V single point, with a search for lower electronic states, 2 runs (96 atoms): 22 to 24 s each on one H100.", "rev-vdW-DF2 single points on 6 structures in the DFT code, with a search for lower electronic states (100 atoms): 204 s on 16 vCPUs (AMD EPYC).", "RPBE single points on 6 structures in the DFT code, with a search for lower electronic states (100 atoms): 289 s on 16 vCPUs (Intel Xeon).", "HSE06-D3(BJ) single points on 6 structures in the DFT code, with a search for lower electronic states (100 atoms): 100 s on one H100.", "ωB97M-V single points on 6 structures in the DFT code, with a search for lower electronic states (100 atoms): 168 s on one H100.", "r²SCAN+rVV10 force constants by finite differences in the DFT code, 7 runs (96 to 100 atoms): 655 to 2,761 s each on 16 vCPUs (AMD EPYC, Intel Xeon).", "r²SCAN+rVV10 force constants by finite differences in the DFT code, 2 runs (4 atoms): 57 to 241 s each on 8 vCPUs (AMD EPYC, Intel Xeon).", "search for bound states with the learned potential PET-MAD and D3(BJ) (100 atoms): 174 s on 16 vCPUs (Intel Xeon).", "HSE06-D3(BJ) single point, with a search for lower electronic states, 3 runs (96 atoms): 14 to 15 s each on one H200.", "ωB97M-V single point, with a search for lower electronic states, 2 runs (96 atoms): 20 to 23 s each on one H200.", "r²SCAN+rVV10 relaxation of a molecule in the DFT code, with the learned potential OrbMol-v2 choosing the steps, 2 runs (4 atoms): 14 to 22 s each on 16 vCPUs (AMD EPYC)."]}